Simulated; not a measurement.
{"formula": "Ce3Nd4PmN8", "space_group": "R-3m", "property": "orbital make-up of the electronic states", "method": {"name": "r²SCAN, with Löwdin's projections of the states", "program": "our DFT code", "known_error": "In our tests on 61 crystals, our DFT code and VASP agreed within 0.05 eV on a centre and 1 point on a share nine times in ten, but another choice of orbitals often changes a share by 10 to 60% of itself, and typically moves a centre by 0.1 eV, or by 0.3 for an early metal's d and 0.7 for a metal's p."}, "notes": ["Our DFT code projects the states on free atoms' orbitals, made orthogonal by Löwdin's method, and our own script averages over energy, so counts and shares are approximate.", "A shell's centre is the mean energy of the middle 80% of its filled states, over all its element's atoms, and its marks are the means around their 10% and 90% points. Its count includes its share of the bonds, so a formally empty shell has one too.", "What a shell has below the lowest energy that is counted, as in the 2s bands of N, O and F, is left out, so its count can be short.", "Energies are from the Fermi level, and states are counted down to −12 eV. A shell may have gaps between its marks, so its centre is a mean and needn't be a level. Weight in a distant band can pull a mark far out, and the centre too.", "Densities of states are of both spins, and are converged to about 5%, except beside narrow peaks and in dips. Those at the Fermi level are averaged over about 0.1 eV, so beside a steep edge they take in its tail.", "The rest of the states lies in shells that aren't named, such as most elements' outer s, or in no orbital, as between the atoms. Most metals' empty p shells aren't projected on, so their neighbours' counts and shares take in part of that weight.", "The d shells of Ce, Nd and Pm are wide enough to take in part of the neighbours' states, so their weight in the filled states and at the Fermi level can be too high.", "These states are calculated without spin–orbit coupling, which would split Ce 4f.", "The remaining notes are on the crystal's structure and ground state.", "Nd and Pm are calculated as trivalent, with their 4f electrons held in the core, so those moments and levels are left out. Their PAW files are pslibrary's, regenerated with an added f projector that was set by agreement with VASP.", "r²SCAN leaves the 4f electron of trivalent Ce at the Fermi level, which can make an insulator a metal. A partly filled 4f shell has several states in r²SCAN, and a calculation can end in one that is up to 0.1 eV per atom above the lowest.", "r²SCAN can give a metal moments that are too large, or that the real one lacks, and can choose the wrong order."], "caution": "The crystal's structure or ground state is in some doubt; see the notes after the results.", "structure": {"cell": {"a": 7.227, "c": 17.711}, "sites": [["Ce", "9d", 0.5, 0, 0.5], ["Nd", "3a", 0, 0, 0], ["Nd", "9e", 0.5, 0, 0], ["Pm", "3b", 0, 0, 0.5], ["N", "6c", 0, 0, 0.2468], ["N", "18h", 0.1646, 0.8354, 0.0864]], "relaxed_in": "r²SCAN", "starting_structure": "a calculated one from the Alexandria database"}, "values": {"filled_shells": {"Ce 5d": {"electrons_per_atom": 1.6, "centre_eV": -2.86, "lower_mark_eV": -3.9, "upper_mark_eV": -1.3}, "Ce 4f": {"electrons_per_atom": 1.0, "centre_eV": -1.09, "lower_mark_eV": -2.9, "upper_mark_eV": -0.1}, "Nd 5d": {"electrons_per_atom": 1.5, "centre_eV": -2.68, "lower_mark_eV": -3.8, "upper_mark_eV": -1.0}, "Pm 5d": {"electrons_per_atom": 1.5, "centre_eV": -2.71, "lower_mark_eV": -3.8, "upper_mark_eV": -1.2}, "N 2p": {"electrons_per_atom": 4.0, "centre_eV": -2.67, "lower_mark_eV": -3.7, "upper_mark_eV": -1.8}}, "states_at_the_fermi_level_per_eV_per_atom": 0.49, "mean_states_per_eV_per_atom_in_ranges_from_the_fermi_level": {"−1.5 to 0 eV": 0.13, "−0.3 to 0 eV": 0.45, "0 to 0.3 eV": 0.47, "0 to 1.5 eV": 1.56}, "shares_at_the_fermi_level_percent": {"Ce 4f": 70, "Nd 5d": 15, "Ce 5d": 8, "N 2p": 4, "Pm 5d": 2, "the rest": 1}, "states_at_the_fermi_level_per_eV_per_atom_of_its_element": {"Ce 5d": 0.2, "Ce 4f": 1.82, "Nd 5d": 0.3, "Pm 5d": 0.18, "N 2p": 0.043}}, "ground_state": {"method": "r²SCAN", "program": "our DFT code", "energy_above_hull_meV_per_atom": 1, "magnetic_order_without_the_4f_moments_of_Nd_and_Pm": "antiferromagnetic", "kind_of_order_is_decided_in_this_method": false}, "notes_on_the_results": {"notes": ["Within 1.5 eV of the Fermi level the density of states, per eV and atom and averaged over about 0.1 eV, is highest (3.42) at +1.10 eV. It stays above half of that from +0.78 to +1.38 eV. Unaveraged, it is under 0.002, as in a gap or a very light band, from about −1.33 to −1.03 eV.", "The remaining notes are on the crystal's structure and ground state.", "The magnetic order is undecided, since the lowest states are too close to rank with confidence."]}, "run_times": {"this_property": ["Our DFT code, r²SCAN single point with density of states (32 atoms, 6×6×6 k-mesh, 11×11×11 k-mesh for the density of states, spin-polarised): 10 min on 16 vCPUs (Intel Xeon)."]}}